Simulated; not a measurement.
{"material": "amorphous SiO₂/largely crystalline HfO₂ with an oxide layer of 75% Ce and 25% Ac", "family": "dipole layers between amorphous silica and largely crystalline hafnia", "design": {"dopant": "Ac", "codopant": "Ce", "share": 75}, "added_cations_1e14_per_cm2": {"Ac": 1.81, "Ce": 5.44}, "method": "Learned potentials made this structure. NEP89 quenched the two films, and PET-MAD relaxed them, and then, with every mass set to 25 u, melted the middle of the stack at 5000 K, held it at 3200 K for 4.5 ps, cooled it to 1400 K in 9 ps and then to 100 K, and relaxed it. r²SCAN at 500 eV (PAW, Γ point, dipole correction) then relaxed it for up to 12 steps, towards 0.12 eV/Å. Atoms tagged 0 stayed where the potentials put them, and those tagged 2 moved as one body. The undoped stacks' and crystalline oxides' values were calculated beforehand in the DFT code, with the same PAW files. A threshold shift is the vacuum step of a blank, which is the same stack with a layer of HfO₂, less this stack's.", "check_against_measurements": "This method missed its check: for six elements, differences between mean shifts were 0.32 V off, where 0.25 was allowed and predicting no change gives 0.44. That supports a large change's direction, and not its size. The other quantities are unchecked. No measured shift was compared for Ac. No measured shift was compared for Ce.", "limits": "There is no silicon channel, gate metal or fixed charge, and the layer was put at the interface by hand. The potentials have no explicit long-range electrostatics. PET-MAD's energies favour large dipoles more than r²SCAN's do, so it probably exaggerates differences between layers. The slab's free faces can set its gap. The melt's height is fixed by an assumed volume for each oxide, which the added thickness mostly repeats.", "note": "This is one small glass. Its step scatters from glass to glass by 0.6 to 1.2 V, depending on the layer, so only the mean of many is a prediction. A state's shares are as the DFT code divides it among the atoms, and another division would give other shares.", "zero_of_the_shifts": "The blank only adds HfO₂ to HfO₂, which should shift nothing, yet its vacuum step lies 0.26 ± 0.05 V from that of the stack with no layer, for an unknown cause. So the zero of these shifts is unsure by about that much, and those from the blank were mostly more negative than the measured ones.", "threshold_shift_of_all_cells_V": {"mean": -0.595, "standard_error": 0.069, "cells": 121, "mean_from_the_stack_with_no_layer": -0.328}, "r2SCAN": {"vacuum_step_hafnia_less_silica_eV": -1.147, "slab_gap_eV": 1.707, "highest_filled_state_shares": {"O": 0.95, "Si": 0.04, "Hf": 0.0, "Ac": 0.0, "Ce": 0.01}, "lowest_empty_state_shares": {"O": 0.04, "Si": 0.0, "Hf": 0.0, "Ac": 0.0, "Ce": 0.96}, "threshold_shift_V": -0.46, "largest_force_left_eV_per_angstrom": 0.114, "dopants": {"Ac": {"effective_coordination_number": 4.7, "oxygen_bond_angstrom": 2.474, "share_of_its_oxygens_on_Si": 0.6, "share_of_its_oxygens_on_Hf": 0.2}, "Ce": {"effective_coordination_number": 5.54, "oxygen_bond_angstrom": 2.254, "share_of_its_oxygens_on_Si": 0.32, "share_of_its_oxygens_on_Hf": 0.48}}, "Si_O_Si_bridges": 43, "oxygens_on_one_Si": 10, "O_O_bonds": 0}, "structure_from_the_learned_potentials": {"cell_angstrom": [10.5, 10.5, 29.0], "elements": "O O O Si O Si O Si O O O Si Si O Si O Si O O Si O O O Si Si O O O Si Si O Si O Si O Si O Si O Si O O Si O Si O O O O Si O O O O O O O O O O Si O Si O Si O O O O O Si O Hf Hf O Hf O O O O O O Hf O Hf Hf O Hf O Hf O O O O O Hf Hf Hf O O Hf O Hf O O O O Hf Hf O O O Hf O O O Hf O O Hf O O O Hf O O O O O O Hf O Hf O O O Hf O O Hf O O Hf O O Ac O Ce Ce O O Ac O Ce O Ce O Ce O O O O O O Ce O O", "tags": "11101001101000111110100100000011100101010110010010110101001111001000111022211212212212111122111211121212112121212212112221222121211121221212122111111111111111111111111", "positions_angstrom": [[2.525, 5.893, 9.707], [5.619, 0.178, 11.842], [4.485, 10.334, 9.416], [3.048, 6.274, 8.253], [5.762, 5.635, 9.524], [3.704, 4.766, 5.788], [3.866, 1.414, 7.298], [4.31, 10.317, 11.004], [1.255, 9.71, 12.513], [5.513, 8.206, 5.173], [7.584, 6.226, 11.351], [8.765, 9.824, 6.106], [5.03, 0.634, 8.115], [2.208, 0.648, 5.349], [2.003, 8.808, 11.453], [3.657, 8.952, 11.631], [5.638, 7.121, 8.838], [9.12, 0.547, 12.156], [8.317, 1.553, 9.692], [8.962, 6.721, 6.297], [4.476, 5.276, 14.387], [8.94, 5.704, 7.576], [10.147, 10.12, 5.261], [1.978, 5.824, 11.196], [7.987, 1.631, 8.092], [7.657, 6.452, 5.326], [0.04, 3.918, 8.734], [5.44, 9.821, 7.223], [5.764, 9.775, 5.616], [8.961, 4.293, 8.373], [4.533, 2.412, 10.047], [8.53, 9.783, 13.024], [2.065, 1.126, 9.047], [3.611, 1.467, 5.698], [2.461, 5.691, 5.185], [6.947, 7.711, 11.494], [8.666, 0.412, 7.295], [0.55, 3.662, 10.271], [1.766, 6.825, 7.432], [1.208, 10.255, 8.94], [6.324, 6.992, 7.37], [8.101, 4.353, 9.712], [3.105, 4.722, 13.7], [6.371, 1.542, 8.165], [6.106, 6.777, 5.765], [3.26, 8.537, 14.784], [8.414, 3.063, 7.443], [5.112, 5.533, 5.362], [1.824, 9.056, 9.849], [1.471, 6.856, 5.822], [6.274, 8.082, 10.015], [10.322, 0.054, 9.734], [4.819, 0.511, 5.021], [0.545, 5.013, 11.194], [8.879, 8.308, 6.702], [3.134, 5.317, 12.165], [3.632, 4.993, 7.408], [3.628, 3.132, 5.375], [4.124, 0.644, 14.018], [10.332, 2.44, 11.057], [9.501, 1.085, 10.669], [8.157, 8.726, 11.837], [1.202, 9.896, 5.768], [1.726, 8.403, 5.288], [6.871, 5.003, 10.541], [1.096, 9.805, 7.372], [4.09, 7.516, 8.451], [7.354, 10.024, 5.289], [0.957, 7.722, 16.466], [3.096, 0.949, 11.392], [3.005, 2.003, 10.064], [10.402, 6.494, 5.555], [4.071, 9.394, 23.545], [9.328, 9.39, 23.557], [5.218, 0.642, 23.979], [5.57, 7.609, 18.674], [6.906, 6.04, 18.403], [0.292, 2.39, 22.16], [1.658, 5.838, 18.396], [5.544, 5.893, 22.16], [5.214, 4.144, 23.974], [1.647, 2.561, 18.295], [4.067, 5.891, 23.544], [8.074, 2.39, 21.974], [5.702, 0.737, 18.513], [1.409, 0.642, 22.442], [1.671, 4.125, 20.343], [2.511, 9.02, 16.531], [1.522, 9.339, 18.407], [8.292, 5.918, 19.849], [0.295, 9.391, 22.162], [8.069, 5.893, 21.973], [9.42, 9.115, 17.99], [9.459, 4.161, 20.208], [8.461, 6.014, 14.698], [1.404, 7.64, 22.438], [0.354, 7.522, 18.554], [3.045, 2.354, 19.78], [4.088, 9.082, 17.915], [2.778, 0.646, 23.918], [2.94, 9.4, 19.87], [10.471, 7.636, 23.972], [0.39, 4.208, 18.761], [5.214, 7.642, 23.976], [6.798, 9.336, 18.364], [4.185, 7.678, 20.121], [8.032, 0.642, 23.936], [3.067, 5.874, 19.841], [4.068, 2.391, 23.547], [1.718, 0.666, 20.279], [2.817, 5.888, 21.955], [9.476, 9.098, 14.157], [1.405, 4.14, 22.44], [2.823, 9.402, 21.957], [4.193, 0.511, 19.862], [5.549, 9.394, 22.165], [5.642, 4.222, 18.523], [9.424, 7.662, 20.07], [2.774, 4.143, 23.913], [9.326, 2.387, 23.557], [0.289, 5.888, 22.157], [6.888, 7.686, 20.328], [8.029, 7.642, 23.93], [6.659, 4.142, 22.456], [10.471, 4.138, 23.974], [6.273, 3.986, 11.61], [2.821, 2.389, 21.956], [4.498, 2.417, 18.248], [2.775, 7.644, 23.908], [6.909, 4.142, 20.22], [8.276, 9.368, 19.822], [6.62, 2.893, 14.104], [9.323, 5.888, 23.556], [9.662, 5.843, 18.261], [8.028, 4.141, 23.93], [8.078, 9.399, 21.974], [8.335, 2.434, 19.849], [10.475, 0.639, 23.977], [6.359, 8.019, 15.704], [6.663, 0.643, 22.459], [6.908, 0.662, 20.259], [5.548, 2.392, 22.166], [6.658, 7.643, 22.457], [9.563, 2.739, 18.1], [1.669, 0.247, 16.097], [1.822, 1.081, 13.806], [6.253, 0.574, 16.485], [6.484, 5.79, 14.774], [0.252, 0.783, 17.989], [9.391, 0.643, 19.762], [2.112, 3.306, 10.323], [0.206, 6.932, 14.307], [4.43, 5.931, 18.236], [5.116, 9.319, 14.006], [6.989, 2.368, 18.324], [7.391, 2.381, 15.988], [7.282, 10.243, 13.978], [7.973, 9.423, 16.162], [3.246, 3.104, 13.47], [4.163, 4.141, 20.024], [9.061, 0.774, 16.248], [1.716, 5.124, 14.388], [1.518, 7.282, 11.79], [1.633, 7.614, 20.272], [5.252, 2.371, 12.505], [6.348, 4.214, 16.52], [5.979, 7.632, 12.794]]}, "structure_after_r2SCAN": {"cell_angstrom": [10.5, 10.5, 29.0], "elements": "O O O Si O Si O Si O O O Si Si O Si O Si O O Si O O O Si Si O O O Si Si O Si O Si O Si O Si O Si O O Si O Si O O O O Si O O O O O O O O O O Si O Si O Si O O O O O Si O Hf Hf O Hf O O O O O O Hf O Hf Hf O Hf O Hf O O O O O Hf Hf Hf O O Hf O Hf O O O O Hf Hf O O O Hf O O O Hf O O Hf O O O Hf O O O O O O Hf O Hf O O O Hf O O Hf O O Hf O O Ac O Ce Ce O O Ac O Ce O Ce O Ce O O O O O O Ce O O", "tags": "11101001101000111110100100000011100101010110010010110101001111001000111022211212212212111122111211121212112121212212112221222121211121221212122111111111111111111111111", "positions_angstrom": [[2.488, 5.924, 9.694], [5.583, 0.13, 11.734], [4.414, 10.274, 9.351], [3.048, 6.274, 8.253], [5.755, 5.654, 9.504], [3.704, 4.766, 5.788], [3.866, 1.414, 7.298], [4.248, 10.318, 10.928], [1.168, 9.843, 12.431], [5.513, 8.206, 5.173], [7.64, 6.29, 11.234], [8.765, 9.824, 6.106], [5.03, 0.634, 8.115], [2.208, 0.648, 5.349], [1.917, 8.883, 11.431], [3.576, 8.985, 11.617], [5.629, 7.129, 8.813], [9.109, 0.609, 12.128], [8.33, 1.596, 9.69], [8.962, 6.721, 6.297], [4.329, 5.464, 14.432], [8.94, 5.704, 7.576], [10.147, 10.12, 5.261], [1.929, 5.913, 11.171], [7.987, 1.631, 8.092], [7.657, 6.452, 5.326], [0.04, 3.918, 8.734], [5.44, 9.821, 7.223], [5.764, 9.775, 5.616], [8.961, 4.293, 8.373], [4.555, 2.355, 9.842], [8.462, 9.805, 12.884], [1.996, 1.186, 8.995], [3.611, 1.467, 5.698], [2.461, 5.691, 5.185], [6.961, 7.752, 11.376], [8.666, 0.412, 7.295], [0.596, 3.679, 10.248], [1.766, 6.825, 7.432], [1.188, 10.286, 8.914], [6.324, 6.992, 7.37], [8.089, 4.335, 9.708], [3.088, 4.798, 13.638], [6.371, 1.542, 8.165], [6.106, 6.777, 5.765], [3.152, 8.57, 14.537], [8.414, 3.063, 7.443], [5.112, 5.533, 5.362], [1.814, 9.101, 9.822], [1.471, 6.856, 5.822], [6.262, 8.13, 9.936], [10.294, 0.056, 9.701], [4.819, 0.511, 5.021], [0.548, 5.015, 11.194], [8.879, 8.308, 6.702], [3.103, 5.502, 12.154], [3.632, 4.993, 7.408], [3.628, 3.132, 5.375], [4.099, 0.731, 13.883], [10.417, 2.428, 11.04], [9.524, 1.11, 10.639], [8.148, 8.81, 11.644], [1.202, 9.896, 5.768], [1.726, 8.403, 5.288], [6.875, 5.038, 10.513], [1.096, 9.805, 7.372], [4.09, 7.516, 8.451], [7.354, 10.024, 5.289], [0.776, 7.901, 16.174], [3.098, 1.003, 11.302], [3.017, 2.034, 9.955], [10.402, 6.494, 5.555], [3.905, 9.619, 23.174], [9.161, 9.614, 23.187], [5.051, 0.866, 23.608], [5.435, 7.823, 18.239], [6.762, 6.249, 18.015], [0.125, 2.614, 21.79], [1.507, 6.046, 18.044], [5.377, 6.118, 21.79], [5.047, 4.368, 23.604], [1.485, 2.781, 17.916], [3.901, 6.115, 23.174], [7.907, 2.614, 21.604], [5.571, 0.968, 18.159], [1.242, 0.866, 22.072], [1.513, 4.336, 19.971], [2.339, 9.177, 16.205], [1.387, 9.53, 18.076], [8.121, 6.141, 19.486], [0.128, 9.616, 21.791], [7.902, 6.117, 21.603], [9.283, 9.333, 17.684], [9.314, 4.378, 19.85], [8.402, 5.797, 14.566], [1.237, 7.864, 22.068], [0.206, 7.729, 18.238], [2.885, 2.576, 19.407], [3.961, 9.328, 17.514], [2.611, 0.87, 23.547], [2.819, 9.618, 19.509], [10.304, 7.86, 23.602], [0.234, 4.428, 18.396], [5.047, 7.866, 23.605], [6.66, 9.563, 18.043], [4.04, 7.908, 19.704], [7.865, 0.866, 23.565], [2.922, 6.1, 19.474], [3.902, 2.615, 23.176], [1.551, 0.898, 19.887], [2.65, 6.112, 21.585], [9.307, 9.039, 14.039], [1.238, 4.364, 22.069], [2.656, 9.627, 21.587], [4.038, 0.732, 19.494], [5.382, 9.619, 21.795], [5.476, 4.433, 18.189], [9.268, 7.877, 19.74], [2.608, 4.367, 23.543], [9.159, 2.611, 23.186], [0.122, 6.113, 21.786], [6.726, 7.889, 19.944], [7.862, 7.866, 23.56], [6.493, 4.366, 22.086], [10.304, 4.363, 23.604], [6.218, 4.104, 11.615], [2.655, 2.614, 21.586], [4.343, 2.632, 17.885], [2.608, 7.868, 23.537], [6.754, 4.388, 19.874], [8.12, 9.585, 19.494], [6.711, 2.886, 13.949], [9.156, 6.112, 23.185], [9.5, 6.065, 17.914], [7.861, 4.365, 23.56], [7.911, 9.624, 21.604], [8.2, 2.662, 19.521], [10.308, 0.863, 23.607], [6.231, 8.106, 15.604], [6.497, 0.867, 22.089], [6.747, 0.881, 19.911], [5.381, 2.616, 21.796], [6.492, 7.867, 22.086], [9.376, 2.984, 17.691], [1.563, 0.436, 15.815], [1.756, 1.359, 13.574], [6.349, 0.832, 16.208], [6.386, 5.948, 14.628], [0.15, 0.974, 17.656], [9.227, 0.879, 19.391], [2.169, 3.356, 10.282], [0.075, 6.832, 14.12], [4.278, 6.132, 17.867], [4.999, 9.354, 13.823], [6.829, 2.61, 18.046], [7.584, 2.664, 15.859], [7.176, 10.275, 13.772], [7.871, 9.619, 15.921], [3.408, 3.227, 13.299], [4.003, 4.356, 19.672], [9.096, 0.973, 15.918], [1.613, 4.962, 14.26], [1.388, 7.358, 11.73], [1.489, 7.823, 19.92], [5.328, 2.348, 12.464], [6.258, 4.361, 16.232], [6.006, 7.651, 12.684]]}, "run_times": ["melt and quench of 2 cells with the learned potential PET-MAD, 64 runs (167 atoms): 2,176 to 5,663 s each on 4 vCPUs (AMD EPYC, Intel Xeon).", "r²SCAN relaxation, 126 runs (167 atoms): 623 to 8,731 s each on 16 vCPUs (AMD EPYC, Intel Xeon).", "HSE06 single point, 4 runs (167 atoms): 1,169 to 1,828 s each on 16 vCPUs (AMD EPYC, Intel Xeon).", "r²SCAN relaxation, with no result as it passed its time limit: 21,604 s on 16 vCPUs (Intel Xeon)."]}